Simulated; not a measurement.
{"formula": "CrFeGe2", "space_group": "P2_1", "property": "magnetic moments under pressure", "method": {"name": "r²SCAN, from cells of slightly less and more volume with the shape and atoms relaxed, at 0 K", "program": "dft", "known_error": "In our tests of r²SCAN on three strongly magnetic metals, the net moment's fall with pressure was within 12% of the measured one in two of them, but three times too small in YFe₂, and in 29 crystals whose d ln m/d ln V was 1 or more, another meta-GGA found no magnetic order in half, and typically differed by a factor of two in the rest."}, "notes": ["The remaining notes are on the crystal's structure and ground state.", "r²SCAN puts the magnetic metals Cr, Fe and Co too low in energy beside many of their compounds, so one that has been made can seem unstable, most of all where that element is among its competing phases.", "r²SCAN can give a metal moments that are too large, or that the real one lacks, and can choose the wrong order."], "values": {"log_moment_slope_with_log_volume": 0.73, "hydrostatic_bulk_modulus_GPa": 148}, "structure": {"cell": {"a": 4.727, "b": 4.8, "c": 4.746, "beta": 91.26}, "sites": [["Cr", "2a", 0.1485, 0, 0.1198], ["Fe", "2a", 0.3662, 0.7252, 0.618], ["Ge", "2a", 0.1573, 0.2038, 0.5969], ["Ge", "2a", 0.3399, 0.5184, 0.0953]], "relaxed_in": "r²SCAN", "starting_structure": "a calculated one from the Materials Project"}, "ground_state": {"method": "r²SCAN", "program": "dft", "energy_above_hull_meV_per_atom": 93, "magnetic_order": "ferromagnetic"}, "notes_on_the_results": {"notes": ["With 2% less and more volume (steps of 0.02 in ln V), and the shape and atoms relaxed, in the same magnetic order, the pressure changes by +3.14 and −2.79 GPa, which is a bulk modulus of 148 GPa. Each 1% of volume changes a by 0.33%, b by 0.34% and c by 0.33%, and the angles too.", "The integral of the spin density's size, which is 1.27 μB per atom, changes by −1.34% when squeezed and by +1.57% when stretched, so d ln m/d ln V is 0.73. The net moment changes by −0.018 and +0.028 μB per formula unit."]}, "run_times": {"this_property": ["r²SCAN relaxation in a fixed cell, 7 runs (8 atoms, 810 k-points, spin-polarised): from 72 s (1 step) to 2.0 min (4 steps) on 16 vCPUs (Intel Xeon), summing to 11 min."]}}